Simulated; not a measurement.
{"formula": "ZnAs2O4", "space_group": "P2_1/c", "property": "point defect", "of": {"defect": "Al on Zn's site"}, "method": {"name": "r²SCAN+rVV10 supercell at one k-point, searched from several starting structures in PBEsol, relaxed in VASP, given its energies by single points in our DFT code, corrected for its size, and set against HSE06's band edges", "program": "VASP 6.6.1 for the supercells' structures, with our DFT code for their energies, our DFT code for the band edges and the permittivity, and pydefect 0.10.1 for the correction", "known_error": "Twenty donors' levels were 0.15 eV from measured ones on average, but the seven deeper than 0.1 eV were 0.4 off and the worst 1.4; formation energies were 0.5 eV off for Schottky and Frenkel pairs, nearly all in halides, and a like calculation of neutral oxygen vacancies was 0.8 eV off. All those tests but the oxygen vacancies' had VASP's energies for the supercells, and not our DFT code's. The cells weren't relaxed again in our DFT code, which would usually change the energies only slightly. A capture's relaxation and emission peak are more sensitive to that."}, "notes": ["Charges from +1 to −1 were calculated, in a supercell of 112 atoms whose images lie 10.0 Å apart. There, at one mean-value k-point, away from Γ, VASP relaxed nine defect structures with PBEsol, and then, with r²SCAN+rVV10, the best at each charge that the defect held. A relaxation stops, often at its first step in the second functional, once it is predicted to gain under 4 meV more in the first or 8 meV in the second, and that gain is counted. One that runs out of steps may have up to 50 meV left. The size correction (after Kumagai and Oba) uses a static permittivity of 6.7 to 9.8 by axis.", "The remaining notes are on the crystal's structure and ground state.", "The gap in r²SCAN+rVV10 is typically 20 to 30% too narrow, by our tests."], "caution": "Some of these results are doubtful; see the notes after them.", "values": {"host_band_gap_eV": 4.84, "stable_charges": [1, 0, -1], "transition_levels": [{"charges": "+1/0", "above_valence_band_eV": 3.55, "below_conduction_band_eV": 1.29, "kind": "electron localised at the defect"}, {"charges": "0/-1", "above_valence_band_eV": null, "below_conduction_band_eV": null}], "formation_energy_with_fermi_level_at_valence_band_top_eV": {"+1": -1.46, "0": 2.09, "-1": 6.25}, "formation_energy_with_fermi_level_in_mid_gap_eV": 0.96, "growth_for_these_energies": {"favours_the_defect": "most", "chemical_potentials_from_elements_at_0_K_eV": {"Al": -5.29, "Zn": -1.4}, "in_equilibrium_with": ["elemental As", "solid As₂O₃ from the Materials Project", "solid ZnAl₂O₄ from the Materials Project"]}, "unpaired_electrons": {"+1": 0, "0": 1, "-1": 0}, "capture_of_a_carrier": {"charge_before": 0, "captures": "hole", "zero_phonon_line_eV": 3.55, "relaxation_energy_eV": 1.4, "mean_phonon_energy_meV": 51, "huang_rhys_factor": 27.1, "classical_barrier_to_nonradiative_capture_eV": 0.83, "emission_peak_if_radiative_eV": 2.16, "emission_width_at_300_K_eV": 0.72}}, "structure": {"cell": {"a": 4.531, "b": 4.989, "c": 17.469, "beta": 91.07}, "sites": [["Zn", "4e", 0.2452, 0.0122, 0.2487], ["As", "4e", 0.0094, 0.7267, 0.0906], ["As", "4e", 0.4926, 0.7175, 0.9068], ["O", "4e", 0.0093, 0.2346, 0.8091], ["O", "4e", 0.1097, 0.6204, 0.9117], ["O", "4e", 0.3915, 0.6295, 0.0836], ["O", "4e", 0.496, 0.2372, 0.6936]], "relaxed_in": "r²SCAN+rVV10", "starting_structure": "a measured one from the Crystallography Open Database"}, "ground_state": {"method": "r²SCAN+rVV10", "program": "our DFT code", "energy_above_hull_meV_per_atom": 0, "magnetic_order": "none"}, "notes_on_the_results": {"notes": ["Aligned by the mean electrostatic potential, HSE06's valence-band top lies 0.53 eV below r²SCAN+rVV10's, and its conduction-band bottom 0.38 eV above r²SCAN+rVV10's, whose gap is 3.93 eV with the supercell's settings. Unless it is said below, a deep level stays put while those edges move, so its depth changes by that edge's shift.", "The formation energies and levels are from single points in our DFT code with r²SCAN+rVV10, at the same k-point, on the structures that VASP relaxed: the perfect cell's and the defect's at charges of +1, 0 and −1, and also as the trapped electron distorts it. The elements' energies are our DFT code's too, as the chemical potentials are. The structures, the spins, the orbitals that decide which states count and the relaxation that follows a capture are VASP's. So are r²SCAN's own gap and band edges above, and the energy by which the perfect crystal traps a carrier, which therefore compares only roughly with the energies here.", "At the level (+1/0) the electron is localised on a single As (one with 3 O neighbours). Its energy is taken from the orbital that it fills, in the distorted cell with that orbital empty, since r²SCAN would spread it out, and moves with the conduction-band bottom from r²SCAN to HSE06. The level (0/−1) isn't settled, since if the localised electron comes out too deep, it comes out too near the conduction band. The crossing (+1/−1) doesn't depend on that, and lies 3.85 eV above the valence-band top.", "At a charge of +1, it has 4 O at 1.79 Å, where Zn had 4 O at 1.96 Å. At a charge of −1, it has 4 O at 1.73 to 1.79 Å, where Zn had 4 O at 1.96 Å, and one O atom has moved 0.9 Å off its site. At a charge of 0 the defect has the localised electron. 50% of its orbital is on one As, with 14% on one O nearby. The As's 3 bonds to O, of 1.78 to 1.83 Å, lengthen by between 0.03 and 0.43 Å. The As moves 0.33 Å relative to those neighbours.", "At a charge of 0 the defect can capture a hole from the valence-band top, which frees 3.55 eV. The atoms then move, by 3.9 amu^½ Å in mass-weighted distance, and give 1.40 eV to phonons, so the emission peaks at 2.16 eV. Of that relaxation, 0.13 eV is the correction for the cell's size, mostly for the ions' polarisation beyond it. The motion and its forces are only those within the cell. By the forces that set off that motion, the phonons' mean energy is 51 meV, and so the Huang–Rhys factor is 27. That makes the band 0.63 eV wide at half its height in the cold, and 0.72 eV at 300 K. The two states' parabolas cross 0.83 eV up, which is the classical barrier to capture without light. Any error in HSE06's gap passes into these energies. Stiff modes rule the phonons' mean energy, so the Huang–Rhys factor is a lower bound. The hole is taken from its band's edge, though by this method it first traps itself in this crystal, by 0.39 eV, which would lower the zero-phonon line by as much. In our tests in GaN, this method's emission peaks were 0.15 to 0.9 eV too low.", "By this method an electron also traps itself in the perfect crystal, by 0.51 eV, so no more than the rest of its depth binds it to the defect.", "These numbers aren't settled, and are only for information. Counted from the valence-band top, the runs put the level (0/−1) at 4.16 eV.", "O₂ is taken as no richer than at 1000 K and 1 bar, and all else is at 0 K. With the Fermi level less than 1.46 eV above the valence-band top its energy is below zero, so it would form until it had pushed the Fermi level back.", "Only the nearest neighbours are listed, so longer bonds may be left out. HSE06 often makes so wide a gap too narrow, by a few tenths of an eV or, in the widest, by over 2 eV, so levels may lie further from one edge or both than is given, and one just inside the true gap may be missed. The edges' error also passes into the formation energies of charged states, and of those with a shallow or localised carrier.", "The remaining notes are on the crystal's structure and ground state.", "An estimate puts this formula's other structure higher. It rests on a stored DFT result in our DFT code's r²SCAN+D4, shifted by a fit to the scale of our DFT code's r²SCAN+rVV10. Only the shift depends on a structure that a learned potential relaxed."]}, "run_times": {"this_property": ["Our DFT code, r²SCAN single point, 2 runs (28 atoms): 12 s (24 k-points) and 58 s (96 k-points) on 4 vCPUs (Intel Xeon).", "Our DFT code, r²SCAN single point with band energies, 4 runs (28 atoms): from 17 s (50 k-points, bands at 4 k-points) to 98 s (24 k-points, bands at 32 k-points) on 4 vCPUs, summing to 4.3 min.", "Our DFT code, HSE06 single point with band energies (28 atoms, 18 k-points, bands at 2 k-points): 3.2 min on 16 vCPUs (Intel Xeon Platinum 8124M).", "Our DFT code, r²SCAN DFPT Γ-point phonons, permittivity and Born charges with their ground state (28 atoms, 24 k-points, further k-points of its own for the field's response): 3.6 min on 4 vCPUs (AMD EPYC).", "pydefect, finite-size charge corrections, 17 runs: 2 to 5 s each on 4 vCPUs (AMD EPYC), summing to 59 s.", "Our DFT code, r²SCAN+rVV10 single point, 5 runs (112 atoms, 1 k-point): from 94 s to 3.8 min (spin-polarised) on 4 vCPUs (Intel Xeon), summing to 12 min.", "Our DFT code, r²SCAN+rVV10 single point with band energies, 2 runs (28 atoms, 50 k-points): 46 s (bands at 4 k-points) and 61 s (bands at 14 k-points) on 4 vCPUs (Intel Xeon).", "Its runs, timed or not, include those on the perfect crystal, and any on an element, but not those behind its hull of competing phases."]}}